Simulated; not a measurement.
{"formula": "C10H14LiN5O3", "space_group": "P-1", "property": "Bader charges", "method": {"name": "r²SCAN+rVV10, with Bader's analysis of the density", "program": "our DFT code", "known_error": "In our tests on over 100 crystals, our DFT code's and VASP's mean charges of an element differed by 0.01 e in the median, and by about 0.3 e at most, in perchlorates, where our DFT code's match a calculation with all the electrons."}, "notes": ["Sites are numbered by element in the order of the structure's list, and are given only where an element's atoms differ by 0.05 e or more.", "A Bader charge is not an oxidation state: in a salt it's usually smaller, and in an alloy it also counts how the atoms share the space.", "Our own script averages the atoms' charges, and gives any maximum of the density on a bond between two like atoms of a non-metal or metalloid to those atoms.", "The remaining notes are on the crystal's structure and ground state.", "In a crystal of molecules, the gap in r²SCAN+rVV10 was typically 35 to 45% narrower than by G₀W₀ in our tests."], "values": {"mean_charges_e": {"Li": 0.9, "C": 0.6, "O": -1.15, "N": -0.8, "H": 0.04}, "charges_of_unlike_sites_e": {"C1": 0.49, "C2": 0.61, "C3": 0.61, "C4": 0.48, "C5": 0.93, "C6": 0.5, "C7": 0.95, "C8": 0.49, "C9": 0.45, "C10": 0.47, "N1": -0.17, "N2": -0.63, "N3": -0.7, "N4": -1.26, "N5": -1.25}, "mean_basin_volumes_Å3": {"Li": 3.2, "C": 8.8, "O": 13.0, "N": 17.4, "H": 6.9}}, "structure": {"cell": {"a": 9.163, "b": 9.127, "c": 9.356, "alpha": 106.6, "beta": 111.23, "gamma": 103.66}, "sites": [["Li", "2i", 0.0402, 0.2899, 0.467], ["C", "2i", 0.0659, 0.0298, 0.8062], ["C", "2i", 0.1561, 0.5919, 0.217], ["C", "2i", 0.1766, 0.4654, 0.2694], ["C", "2i", 0.2088, 0.9699, 0.8483], ["C", "2i", 0.2236, 0.656, 0.1247], ["C", "2i", 0.2195, 0.0696, 0.4033], ["C", "2i", 0.2714, 0.3698, 0.2412], ["C", "2i", 0.3404, 0.2191, 0.5642], ["C", "2i", 0.3454, 0.3916, 0.8095], ["C", "2i", 0.3479, 0.8343, 0.722], ["O", "2i", 0.0846, 0.1111, 0.3143], ["O", "2i", 0.2055, 0.8812, 0.6933], ["O", "2i", 0.2423, 0.2736, 0.6399], ["N", "2i", 0.0234, 0.5676, 0.3614], ["N", "2i", 0.0589, 0.6518, 0.2765], ["N", "2i", 0.0916, 0.4542, 0.3598], ["N", "2i", 0.2836, 0.7104, 0.0522], ["N", "2i", 0.3546, 0.2977, 0.2171], ["H", "2i", 0.0548, 0.0891, 0.9195], ["H", "2i", 0.0867, 0.1187, 0.7513], ["H", "2i", 0.1691, 0.9663, 0.4316], ["H", "2i", 0.1957, 0.8882, 0.9127], ["H", "2i", 0.2609, 0.4224, 0.859], ["H", "2i", 0.2837, 0.0337, 0.328], ["H", "2i", 0.3295, 0.0757, 0.9305], ["H", "2i", 0.3412, 0.7729, 0.6002], ["H", "2i", 0.3459, 0.7495, 0.7842], ["H", "2i", 0.4094, 0.3193, 0.5423], ["H", "2i", 0.4217, 0.3385, 0.883], ["H", "2i", 0.4291, 0.5033, 0.8156], ["H", "2i", 0.4321, 0.1845, 0.6472], ["H", "2i", 0.4658, 0.9437, 0.7999]], "relaxed_in": "r²SCAN+rVV10", "starting_structure": "a measured one from the Crystallography Open Database"}, "ground_state": {"method": "r²SCAN+rVV10", "program": "our DFT code", "energy_above_hull_meV_per_atom": 320, "magnetic_order": "none"}, "notes_on_the_results": {"notes": ["The basins leave out 3% of the cell, where the density is under 0.001 electrons per bohr³.", "The remaining notes are on the crystal's structure and ground state.", "Its volume ends 6% smaller than in the measured structure from which it began. The calculation leaves out thermal and zero-point expansion."]}, "run_times": {"this_property": ["Our DFT code, r²SCAN+rVV10 single point with Bader charges (66 atoms, 4×4×4 k-mesh): 31 s on 16 vCPUs (AMD EPYC)."]}}